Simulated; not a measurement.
{"formula": "MgZrZn2", "space_group": "P4/mmm", "property": "Bader charges", "method": {"name": "r²SCAN, with Bader's analysis of the density", "program": "our DFT code", "known_error": "In our tests on over 100 crystals, our DFT code's and VASP's mean charges of an element differed by 0.01 e in the median, and by about 0.3 e at most, in perchlorates, where our DFT code's match a calculation with all the electrons."}, "notes": ["A Bader charge is not an oxidation state: in a salt it's usually smaller, and in an alloy it also counts how the atoms share the space.", "Our own script averages the atoms' charges, and gives any maximum of the density on a bond between two like atoms of a non-metal or metalloid to those atoms.", "Electrons between the atoms, as in an electride, count as an atom's unless the density has a maximum there."], "caution": "The crystal's structure or ground state is in some doubt; see the notes after the results.", "values": {"mean_charges_e": {"Mg": 1.51, "Zr": 1.17, "Zn": -1.34}, "mean_basin_volumes_Å3": {"Mg": 6.4, "Zr": 17.1, "Zn": 23.9}}, "structure": {"cell": {"a": 4.476, "c": 3.558}, "sites": [["Mg", "1a", 0, 0, 0], ["Zr", "1c", 0.5, 0.5, 0], ["Zn", "2e", 0, 0.5, 0.5]], "relaxed_in": "r²SCAN", "starting_structure": "a calculated one from the Alexandria database"}, "ground_state": {"method": "r²SCAN", "program": "our DFT code", "energy_above_hull_meV_per_atom": 36, "magnetic_order": "none"}, "notes_on_the_results": {"notes": ["The remaining notes are on the crystal's structure and ground state.", "Learned potentials relaxed some other structures of this formula and put them higher, and DFT didn't calculate them, so one may still be lower."]}, "run_times": {"this_property": ["Our DFT code, r²SCAN single point with Bader charges (4 atoms, 2,904 k-points): 16 s on 4 vCPUs (AMD EPYC)."]}}